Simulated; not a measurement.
{"formula": "C6H4BrHgNO2", "space_group": "C2/c", "property": "refractive index and optical absorption", "method": {"name": "r²SCAN+rVV10 by independent particles, moved to HSE06's gap, without excitons, local fields, phonons or spin–orbit coupling", "program": "dft", "known_error": "In our tests on 54 crystals with direct gaps over 1.2 eV, it missed the refractive index measured below the gap by 3% on average, while Abbe numbers were about a quarter too high, and absorption near the edge was often only half the measured."}, "notes": ["Local fields would lower the index and the absorption most for light polarised perpendicular to its layers. In our tests on four layered semiconductors, that index less the one within the layers was 0.2 to 0.6 too high, so a large birefringence may be half the real one, and a small one many times too small or of the wrong sign. If p, d or f levels of Hg form a band edge, spin–orbit coupling mixes them, which can brighten a weak or forbidden transition, though not one that parity forbids, and can shrink the spread between polarisations.", "The remaining notes are on the crystal's structure and ground state.", "The gap in r²SCAN+rVV10 is typically 20 to 30% too narrow, by our tests."], "values": {"refractive_index_at_long_wavelengths": 1.88, "electronic_permittivity": 3.53, "refractive_index_at_589_nm": 1.93, "refractive_index_at_589_nm_by_polarisation": {"along b": 1.82, "at 26° from c": 1.97, "at 13° from a": 2.0}, "birefringence_at_long_wavelengths": 0.159, "birefringence_at_589_nm": 0.173, "abbe_number": 23, "onset_of_direct_absorption_at_1_per_μm_eV": 4.29, "onset_above_band_gap_eV": 0.23, "onset_of_direct_absorption_at_10_per_μm_eV": 4.77, "direct_absorption_at_589_nm_per_μm": 0, "efficiency_of_an_ideal_solar_cell_0.5_μm_thick_by_direct_absorption_percent": 0.0}, "structure": {"cell": {"a": 14.211, "b": 7.088, "c": 14.969, "beta": 103.6}, "sites": [["N", "8f", 0.0866, 0.2293, 0.0769], ["H", "8f", 0.029, 0.1802, 0.6442], ["H", "8f", 0.0339, 0.3432, 0.183], ["H", "8f", 0.1307, 0.123, 0.9653], ["H", "8f", 0.1631, 0.3252, 0.5822], ["Hg", "8f", 0.2356, 0.177, 0.1681], ["C", "8f", 0.0185, 0.2166, 0.5722], ["C", "8f", 0.0164, 0.3057, 0.1106], ["C", "8f", 0.0704, 0.1852, 0.9875], ["C", "8f", 0.0747, 0.342, 0.4453], ["C", "8f", 0.0924, 0.2958, 0.5382], ["C", "8f", 0.1487, 0.4449, 0.4076], ["O", "8f", 0.1289, 0.4807, 0.322], ["O", "8f", 0.2244, 0.4992, 0.4628], ["Br", "8f", 0.1635, 0.0066, 0.7969]], "relaxed_in": "r²SCAN+rVV10", "starting_structure": "a measured one from the Crystallography Open Database"}, "ground_state": {"method": "r²SCAN+rVV10", "program": "dft", "energy_above_hull_meV_per_atom": 246, "magnetic_order": "none"}, "notes_on_the_results": {"notes": ["Every transition is moved up by 1.08 eV, which makes the least direct gap 4.08 eV, as in HSE06. That is also its band gap, to within 0.02 eV.", "The transition across r²SCAN+rVV10's least direct gap, at Γ, is weak: its Kane energy 2|p|²/m is 0.07 eV, as a mean over polarisations. That is summed over the 2 transitions within about 0.03 eV of the lowest. The first transition at that point whose mean Kane energy is 1 eV or more lies 0.61 eV higher.", "Some polarisation reaches 1 per μm at 4.15 eV, and at 4.53 eV all of them do, a spread of 0.38 eV. The first polarisation lies at 34° from c and the last nearly perpendicular to the bc plane, 52° apart.", "Up to 11 eV, the mean ε₂, smoothed by 0.1 eV, has peaks of 5.7 at 5.7 eV and 2.7 at 9.7 eV.", "The onsets share the error of HSE06's gap. In our tests on crystals other than halides to which it gave 4 to 6 eV, HSE06 missed 14 measured band gaps by 0.4 eV on average, nearly always too narrow, and 28 edges of absorption by as much, either way."]}, "run_times": {"this_property": ["HSE06 single point with band energies (60 atoms, 15 k-points, bands at 5 k-points): 39 s on 32 vCPUs (AMD EPYC).", "r²SCAN+rVV10 single point with independent-particle optics (60 atoms, 24 k-points, 308 bands, k·p interpolation between the k-points): 65 s on 16 vCPUs (AMD EPYC).", "r²SCAN+rVV10 single point with independent-particle optics (60 atoms, 24 k-points, 1 k-point for the optics, 89 empty bands): 41 s on 16 vCPUs (AMD EPYC).", "Together these used 49 vCPU-minutes."]}}